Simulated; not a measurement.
{"formula": "Sc8CoZn3", "space_group": "P6_3mc", "property": "orbital make-up of the electronic states", "method": {"name": "r²SCAN, with Löwdin's projections of the states", "program": "our DFT code", "known_error": "In our tests on 61 crystals, our DFT code and VASP agreed within 0.05 eV on a centre and 1 point on a share nine times in ten, but another choice of orbitals often changes a share by 10 to 60% of itself, and typically moves a centre by 0.1 eV, or by 0.3 for an early metal's d and 0.7 for a metal's p."}, "notes": ["Our DFT code projects the states on free atoms' orbitals, made orthogonal by Löwdin's method, and our own script averages over energy, so counts and shares are approximate.", "A shell's centre is the mean energy of the middle 80% of its filled states, over all its element's atoms, and its marks are the means around their 10% and 90% points. Its count includes its share of the bonds, so a formally empty shell has one too.", "In our tests against measurement (in arXiv:1505.05245 and arXiv:2007.11150), r²SCAN put the d states of Zn and Cd 1.6 to 3.2 eV too high.", "Energies are from the Fermi level, and states are counted down to −12 eV, or −17 for Sc 3d and Zn 3d. A shell may have gaps between its marks, so its centre is a mean and needn't be a level. Weight in a distant band can pull a mark far out, and the centre too.", "Densities of states are of both spins, and are converged to about 5%, except beside narrow peaks and in dips. Those at the Fermi level are averaged over about 0.1 eV, so beside a steep edge they take in its tail.", "The rest of the states lies in shells that aren't named, such as most elements' outer s, or in no orbital, as between the atoms. Most metals' empty p shells aren't projected on, so their neighbours' counts and shares take in part of that weight.", "The d shell of Sc is wide enough to take in part of the neighbours' states, so its weight in the filled states and at the Fermi level can be too high.", "The remaining notes are on the crystal's structure and ground state.", "r²SCAN puts the magnetic metals Cr, Fe and Co too low in energy beside many of their compounds, so one that has been made can seem unstable, most of all where that element is among its competing phases."], "structure": {"cell": {"a": 9.336, "c": 6.368}, "sites": [["Sc", "2a", 0, 0, 0], ["Sc", "2b", "1/3", "2/3", 0.091], ["Sc", "6c", 0.1736, 0.8264, 0.7776], ["Sc", "6c", 0.4659, 0.5341, 0.4734], ["Co", "2b", "1/3", "2/3", 0.7042], ["Zn", "6c", 0.1647, 0.8353, 0.2278]], "relaxed_in": "r²SCAN", "starting_structure": "a guess, made by putting other elements into another crystal's structure, and relaxing or resizing it with learned potentials"}, "values": {"filled_shells": {"Sc 3d": {"electrons_per_atom": 2.0, "centre_eV": -1.13, "lower_mark_eV": -3.2, "upper_mark_eV": -0.1}, "Co 3d": {"electrons_per_atom": 8.0, "centre_eV": -1.69, "lower_mark_eV": -2.1, "upper_mark_eV": -1.1}, "Zn 3d": {"electrons_per_atom": 9.9, "centre_eV": -7.0, "lower_mark_eV": -7.0, "upper_mark_eV": -6.9}}, "states_at_the_fermi_level_per_eV_per_atom": 0.92, "mean_states_per_eV_per_atom_in_ranges_from_the_fermi_level": {"−1.5 to 0 eV": 0.89, "−0.3 to 0 eV": 1.25, "0 to 0.3 eV": 0.75, "0 to 1.5 eV": 1.02}, "shares_at_the_fermi_level_percent": {"Sc 3d": 73, "Co 3d": 4, "the rest": 22}, "states_at_the_fermi_level_per_eV_per_atom_of_its_element": {"Sc 3d": 1.01, "Co 3d": 0.49, "Zn 3d": 0.012}}, "ground_state": {"method": "r²SCAN", "program": "our DFT code", "energy_above_hull_meV_per_atom": 9, "magnetic_order": "none"}, "notes_on_the_results": {"notes": ["Within 1.5 eV of the Fermi level the density of states, per eV and atom and averaged over about 0.1 eV, is highest (2.04) at +1.40 eV. Within 1.5 eV of the Fermi level it is lowest (0.19) at +0.45 eV."]}, "run_times": {"this_property": ["Our DFT code, r²SCAN single point with density of states (24 atoms, 150 k-points, 704-point k-mesh for the density of states): 1.8 min on 16 vCPUs (AMD EPYC)."]}}